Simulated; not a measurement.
{"formula": "NaSr3TaO6", "space_group": "R-3c", "property": "elastic stiffness", "method": {"name": "r²SCAN, from the stresses under strains of about 1% with the atoms relaxed, at 0 K", "program": "dft", "known_error": "In our tests of r²SCAN on semiconductors and insulators without moments, the bulk modulus was typically 6% from the measured one (167 crystals), and the shear modulus 4%, mostly too high (57)."}, "notes": ["The constants are the independent ones, in Voigt's notation, with x along a and y in the plane of a and b.", "The first three moduli are a polycrystal's, as Hill's means of Reuss's and Voigt's bounds, and they give the sound speeds and the Debye temperature. The hydrostatic bulk modulus is a single crystal's, in the limit of zero pressure. The minimum conductivity is Cahill's estimate of what vibrations alone would carry in the same solid fully disordered, at high temperature, and isn't the crystal's.", "An elastically stable crystal can still have unstable vibrations.", "The values leave out spin–orbit coupling.", "The remaining notes are on the crystal's structure and ground state.", "In a wide-gap oxide of Ti, V, Nb, Ta, Mo or W, the gap in r²SCAN is typically 0 to 15% below the measured edge of absorption, by our tests."], "values": {"bulk_modulus_GPa": 102, "shear_modulus_GPa": 57.7, "young_modulus_GPa": 146, "poisson_ratio": 0.26, "elastically_stable": true, "elastic_constants_GPa": {"C11": 177, "C12": 76.1, "C13": 52.7, "C33": 198, "C44": 58.7, "C14": 0.5}, "density_g_per_cm3": 5.83, "hydrostatic_bulk_modulus_GPa": 102, "bulk_modulus_bounds_GPa": [102, 102], "shear_modulus_bounds_GPa": [57.1, 58.3], "universal_anisotropy_index": 0.1, "bulk_over_shear_modulus": 1.76, "young_moduli_along_x_y_z_GPa": [139, 139, 176], "linear_compressibilities_along_x_y_z_per_TPa": [3.26, 3.26, 3.31], "longitudinal_sound_speed_km_per_s": 5.53, "transverse_sound_speed_km_per_s": 3.14, "mean_sound_speed_km_per_s": 3.5, "debye_temperature_K": 426, "minimum_lattice_thermal_conductivity_W_per_m_K": 1.1}, "structure": {"cell": {"a": 9.789, "c": 11.582}, "sites": [["Na", "6a", 0, 0, 0.25], ["Sr", "18e", 0.3509, 0, 0.25], ["Ta", "6b", 0, 0, 0], ["O", "36f", 0.0257, 0.1789, 0.4006]], "relaxed_in": "r²SCAN", "starting_structure": "a calculated one from the Materials Project"}, "ground_state": {"method": "r²SCAN", "program": "dft", "energy_above_hull_meV_per_atom": 0, "magnetic_order": "none"}, "run_times": {"this_property": ["r²SCAN relaxation in a fixed cell for the elastic constants, 5 runs (22 atoms, 54 k-points): from 6 s (1 step) to 23 s (4 steps) on 16 vCPUs (AMD EPYC), summing to 74 s."]}}